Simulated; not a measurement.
{"formula": "AgBi2IrO8", "space_group": "Cmmm", "property": "altermagnetism and spin splitting", "method": {"name": "r²SCAN", "program": "dft", "known_error": "Its classing of a given order agreed with a second analysis for all 137 antiferromagnets in our tests, so it is as sure as the calculated order and structure."}, "notes": ["These values belong to the calculated collinear order, which may well not be the real one, and another order would have others.", "In the calculated order, spins are opposed in all of the Ir–Ir pairs at 4.78 Å and in none at 6.69 Å. The real crystal's pattern can be another.", "The values leave out spin–orbit coupling.", "The remaining notes are on the crystal's structure and ground state.", "Without a U, r²SCAN can turn an insulating oxide or halide with moments into a metal.", "The magnetic orders were compared without spin–orbit coupling, which is strong on Ir, and can change which is lowest.", "r²SCAN can give a metal moments that are too large, or that the real one lacks, and can choose the wrong order."], "structure": {"cell": {"a": 6.686, "b": 6.83, "c": 6.978}, "sites": [["Ag", "2a", 0, 0, 0], ["Bi", "4l", 0, 0.5, 0.251], ["Ir", "2d", 0, 0, 0.5], ["O", "4g", 0.3037, 0, 0], ["O", "4h", 0.2876, 0, 0.5], ["O", "8n", 0, 0.182, 0.2853]], "relaxed_in": "r²SCAN", "starting_structure": "a calculated one from the Alexandria database"}, "values": {"is_altermagnet": false, "largest_spin_moment_within_a_sphere_μB": 0.68}, "ground_state": {"method": "r²SCAN", "program": "dft", "energy_above_hull_meV_per_atom": 66, "magnetic_order": "antiferromagnetic"}, "notes_on_the_results": {"notes": ["It isn't an altermagnet, since a translation takes one spin's atoms to the other's, which makes the two spins' bands the same at every k-point. None of the orders that were searched is one.", "The remaining notes are on the crystal's structure and ground state.", "The crystal's relaxation began in space group P2/m with 12 atoms in the primitive cell, and ended within 0.03 Å of the higher symmetry of space group Cmmm."]}}